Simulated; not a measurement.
{"film": "amorphous Si₃N₄", "guest": "Ti", "method": "Plane-wave PAW DFT in our DFT code, at Γ, in fixed periodic cells with one added atom of the guest. Many starts were proposed by a learned potential, and r²SCAN found every structure here, with a cutoff of 330 eV, coarse grids and a held total spin. Energies are single points at those structures, with a free spin and the program's search for lower electronic states, in r²SCAN, r²SCAN+rVV10 and PBEsol at 570 eV, and in HSE06 and DD-PBE0 at 510 eV. (The cutoffs are smooth, and the program's warnings quote their upper ends, 10% higher.) Another method may prefer another site, spin or path than r²SCAN's. DD-PBE0 is PBE0 with 1/ε∞ of exact exchange, here 0.24. A full shell with a wide gap was tested for a magnetic state only in r²SCAN. There is no spin–orbit coupling, and no thermal or zero-point term. A cell's highest filled and lowest empty Kohn–Sham levels are given where they lie at the guest, shifted for its images, which can put them outside the gap.", "cells": "The film is modelled by 6 periodic cells, with no surface, which were chosen from 32 for a low energy, a wide gap and few dangling bonds. First learned NEP potentials quenched them from the melt at a median rate of about 20 K/ps and a chosen density, with springs against gas molecules, and the learned PET-MAD-S 1.6 annealed those. r²SCAN, in an earlier build of our DFT code, then aged each by keeping whichever of over 100 local disturbances lowered it, and r²SCAN+rVV10 relaxed it to zero stress. This record uses 4 of them.", "check_against_measurements": "We found no measured energy of solution or charge level to check these against. Ten ions' bonds in silica, two silicate glasses and As₂Se₃ were a mean of 3.7% from those in X-ray absorption, and mostly too long, which missed our mark of 3%. The measured ions have compensating charges nearby, which these lack, and six are in a glass of another composition.", "known_errors": "Cells scatter by a median 0.14 eV, and in 10 trials another seed's first search moved the stablest energy by a mean of 0.15 eV (each about 6% of a typical one), and at worst by 0.65 eV. In cells four times as large, 9 energies at charge +1 moved by a mean of 0.02 eV (about 1%), 16 at +2 by 0.10 eV (2%), and 10 at higher charges by 0.25 eV (5%), and at worst by 0.53 eV. About a tenth of charged sites have a potential that is centred away from the guest, and can be further off. VASP's r²SCAN, at the same structures, differed from 21 energies of solution by a mean of 0.04 eV (1.5%). A search twice as hard found a site over 0.1 eV lower for 16 of 81 charges, and ended that much higher for 3. Real films have rarer and deeper sites, and other defects, than a few small cells do, and their density may differ.", "film_alone": {"atoms_in_a_cell": {"N": 64, "Si": 48}, "density_g_per_cm3": 3.08, "r²SCAN_permittivity_at_Γ_as_a_median_of_three_cells": {"static": 8.44, "optical": 4.11}, "gap_at_Γ_eV": {"r²SCAN": 3.44, "r²SCAN+rVV10": 3.4, "PBEsol": 2.91, "HSE06": 4.31, "DD-PBE0": 4.98}, "flaws_summed_over_these_cells": {"N with 4 bonds": 14, "N with 2 bonds": 8, "Si with 5 bonds": 6}}, "definitions": "An energy of solution is that of moving one atom from its own crystal (hcp Ti, relaxed in each semilocal method on a dense mesh), or from the vacuum, to the lowest site found in a cell. Any electrons go to or from the middle of that method's gap. A real contact sets another Fermi level, and each eV higher adds the charge × 1 eV, so a negative energy needn't mean that the metal dissolves. A charge is the whole cell's, and needn't be the guest's oxidation state. Its images are corrected by Kumagai and Oba's scheme. Charges from 0 to +4 were tried. A learned potential relaxed over 100 starts in a cell, in its voids and its bonds, and at each charge r²SCAN relaxed the lowest few and some others. In cell 3 r²SCAN also started from low sites found there for Sb, Ge and Mg. The guest replaces no atom, so a slow reaction with the film could end lower. A charge has values only if r²SCAN leaves no loose electron, hole or spin in the film in at least half of the cells, though the film's own bonds may take up or give a pair of electrons. A level under 0 or over the gap lies in a band. Two of the film's atoms count as bonded up to 0.33 Å over their covalent radii's sum, unless both are Si, Ge, B or P and they share two or more N, O or C neighbours. A bond is listed as broken or made only if their distance also changes by over 0.5 Å, and a metal's contacts with metals, Si or Ge aren't listed.", "stablest_charge_at_mid-gap": {"r²SCAN": "0", "r²SCAN+rVV10": "0", "PBEsol": "0", "HSE06": "+1", "DD-PBE0": "+1"}, "its_mean_energy_of_solution_eV": {"from_its_crystal": {"r²SCAN": -0.34, "r²SCAN+rVV10": -0.47, "PBEsol": -0.17}, "from_the_free_atom": {"r²SCAN": -4.99, "r²SCAN+rVV10": -5.35, "PBEsol": -5.99, "HSE06": -4.83, "DD-PBE0": -4.85}}, "references'_moments_μB": {"the_free_atom": {"r²SCAN": 4.0, "r²SCAN+rVV10": 4.0, "PBEsol": 4.0, "HSE06": 2.0, "DD-PBE0": 2.0}}, "mean_charge_levels_over_the_valence_edge_eV": {"r²SCAN": {"+4/+3": -0.39, "+3/+2": 0.9, "+2/+1": 1.23, "+1/0": 1.62}, "r²SCAN+rVV10": {"+4/+3": -0.38, "+3/+2": 0.88, "+2/+1": 1.24, "+1/0": 1.62}, "PBEsol": {"+4/+3": -0.24, "+3/+2": 0.69, "+2/+1": 1.25, "+1/0": 1.29}, "HSE06": {"+4/+3": -0.13, "+3/+1": 1.73, "+1/0": 2.26}, "DD-PBE0": {"+4/+3": 0.22, "+3/+2": 2.06, "+2/+1": 2.06, "+1/0": 2.59}}, "methods_agree_on": {"the_stablest_charge": false, "the_sign_from_its_crystal": true, "the_sign_from_the_free_atom": true}, "by_charge": {"0": {"mean_from_its_crystal_eV": {"r²SCAN": -0.34, "r²SCAN+rVV10": -0.47, "PBEsol": -0.17}, "mean_from_the_free_atom_eV": {"r²SCAN": -4.99, "r²SCAN+rVV10": -5.35, "PBEsol": -5.99, "HSE06": -4.73, "DD-PBE0": -4.75}, "r²SCAN_lowest_sites": {"cell 1": {"from_its_crystal_eV": 0.03, "film's_bonds_changed": {"broken": {"Si–N": 4}, "made": {"Si–N": 2}}, "neighbours_Å": "N 2.05, N 2.15, N 2.19, Si 2.40, N 2.45, Si 2.57, N 2.72", "guest's_Bader_charge_e": 1.65, "cell's_moment_μB": 0, "highest_filled_level": {"over_the_film's_valence_edge_eV": 0.81, "share_on_the_guest": 0.44}, "lowest_empty_level": {"over_the_film's_valence_edge_eV": 2.37, "share_on_the_guest": 0.75}, "atoms_within_3.6_Å_of_the_guest_xyz": "N -0.74 0.34 1.88; N 0.92 -1.86 0.56; N -1.54 -1.55 -0.12; Si 2.26 0.44 0.69; N 1.07 -0.02 -2.20; Si 0.24 2.48 0.62; N -1.44 2.30 0.12; Si -0.55 -2.63 0.75; Si -2.06 1.42 1.51; Si 0.58 0.86 2.89; N -2.51 -0.44 -1.86; N 2.09 0.16 2.40; Si -3.12 -0.68 -0.20; Si -1.80 -1.99 -1.83; Si 2.69 -0.86 -1.82; N 3.37 -0.65 -0.24; N 0.31 2.57 2.45; Si 0.73 -1.45 -3.18; Si 1.13 1.57 -3.00"}, "cell 2": {"from_its_crystal_eV": -0.03, "film's_bonds_changed": {"broken": {"Si–N": 5}, "made": {"Si–N": 3}}, "neighbours_Å": "N 1.88, N 2.04, N 2.06, Si 2.39", "guest's_Bader_charge_e": 1.65, "cell's_moment_μB": 0, "highest_filled_level": {"over_the_film's_valence_edge_eV": 1.39, "share_on_the_guest": 0.38}, "lowest_empty_level": {"over_the_film's_valence_edge_eV": 3.48, "share_on_the_guest": 0.58}, "atoms_within_3.6_Å_of_the_guest_xyz": "N 1.66 -0.78 -0.37; N -1.30 -0.93 1.27; N -0.92 0.41 -1.79; Si 1.34 1.87 0.65; Si 0.24 1.61 -1.81; Si 2.25 -1.33 1.20; N 1.18 -0.92 2.51; N -0.10 2.88 0.83; Si 2.53 0.02 -1.66; N -0.19 -3.06 -0.23; Si -1.39 -2.67 0.97; Si -0.52 -1.33 2.93; N -2.37 -1.80 -1.37; Si -2.32 -0.32 -2.34; N 1.64 1.06 -2.70; Si -0.94 -2.74 -1.74; Si -2.65 -0.29 2.15; Si -1.20 2.45 2.07; N -2.52 1.39 2.07"}, "cell 3": {"from_its_crystal_eV": -0.37, "film's_bonds_changed": {"broken": {"Si–N": 3}, "made": {"Si–N": 1, "Si–Si": 1}}, "neighbours_Å": "N 2.10, N 2.15, N 2.22, N 2.39", "cell's_moment_μB": 2.0, "guest's_Hirshfeld_moment_μB": 1.61, "highest_filled_level": {"over_the_film's_valence_edge_eV": 1.46, "share_on_the_guest": 0.75}, "lowest_empty_level": {"over_the_film's_valence_edge_eV": 2.63, "share_on_the_guest": 0.76}, "atoms_within_3.6_Å_of_the_guest_xyz": "N 1.51 -0.95 1.11; N -2.07 -0.57 -0.15; N -0.50 0.23 -2.16; N -0.63 0.33 2.28; Si 0.27 -1.21 2.25; Si -0.10 -1.45 -2.61; N 1.51 -1.65 -2.13; N -0.46 -2.64 1.59; Si 0.68 1.39 -2.76; Si -3.23 0.62 -0.38; Si -2.49 -2.06 -0.74; N -1.24 -2.50 -1.94; Si 0.27 1.84 2.88; Si -2.44 0.54 2.43; N -2.97 1.49 1.11; N 2.02 2.02 -2.04"}, "cell 4": {"from_its_crystal_eV": -1.0, "film's_bonds_changed": {"broken": {"Si–N": 7}, "made": {"Si–N": 6, "Si–Si": 1}}, "neighbours_Å": "N 2.04, N 2.17, N 2.17, N 2.26, N 2.38", "guest's_Bader_charge_e": 1.68, "cell's_moment_μB": 2.0, "guest's_Hirshfeld_moment_μB": 1.2, "highest_filled_level": {"over_the_film's_valence_edge_eV": 0.51, "share_on_the_guest": 0.72}, "atoms_within_3.6_Å_of_the_guest_xyz": "N 1.65 1.13 0.42; N 0.96 -1.95 -0.10; N -1.42 0.28 -1.62; N -1.81 0.61 1.21; N 0.63 -0.59 2.21; Si -0.82 -2.51 -0.17; Si 1.30 1.04 2.08; Si -2.47 1.33 -0.53; Si 1.70 -1.80 1.48; N -1.67 2.75 0.09; Si -1.43 2.31 1.74; Si 2.50 1.91 -0.80; N 2.12 1.09 -2.26; Si -1.77 -1.35 -2.44; N 0.16 2.27 2.47; Si -2.22 -0.51 2.51; N -0.91 -2.75 -1.88; Si 1.82 -2.65 -1.46; Si -1.33 1.53 -2.93"}}}, "+1": {"mean_from_its_crystal_eV": {"r²SCAN": -0.24, "r²SCAN+rVV10": -0.39, "PBEsol": -0.01}, "mean_from_the_free_atom_eV": {"r²SCAN": -4.88, "r²SCAN+rVV10": -5.26, "PBEsol": -5.83, "HSE06": -4.83, "DD-PBE0": -4.85}, "r²SCAN_lowest_sites": {"cell 1": {"from_its_crystal_eV": 0.04, "charge_correction_in_that_eV": 0.17, "film's_bonds_changed": {"broken": {"Si–N": 4}, "made": {"Si–N": 2, "Si–Si": 1}}, "neighbours_Å": "N 2.00, N 2.01, N 2.12, N 2.18, N 2.52, N 2.81", "guest's_Bader_charge_e": 1.85, "cell's_moment_μB": 1.0, "guest's_Hirshfeld_moment_μB": 0.86, "highest_filled_level": {"over_the_film's_valence_edge_eV": 1.16, "share_on_the_guest": 0.77}, "lowest_empty_level": {"over_the_film's_valence_edge_eV": 2.31, "share_on_the_guest": 0.67}, "atoms_within_3.6_Å_of_the_guest_xyz": "N 1.16 1.62 0.06; N 0.75 -1.79 0.51; N -0.87 0.52 1.86; N -1.70 -1.34 -0.27; N 0.95 0.18 -2.33; Si -0.78 -2.48 0.62; N -1.49 2.38 -0.06; Si 2.57 1.01 0.75; Si 0.11 2.85 0.50; Si -2.16 1.52 1.35; Si 0.47 1.09 2.77; N 1.99 0.37 2.26; Si 2.52 -0.60 -1.89; N 3.23 -0.27 -0.30; Si -1.98 -1.86 -1.95; Si -3.32 -0.55 -0.37; N -2.79 -0.38 -2.05; Si 0.62 -1.29 -3.26"}, "cell 2": {"from_its_crystal_eV": 0.01, "charge_correction_in_that_eV": 0.25, "film's_bonds_changed": {"broken": {"Si–N": 6}, "made": {"Si–N": 4, "Si–Si": 1}}, "neighbours_Å": "N 1.94, N 2.01, N 2.16, N 2.29, N 2.49, N 2.87", "guest's_Bader_charge_e": 1.82, "cell's_moment_μB": 1.0, "guest's_Hirshfeld_moment_μB": 0.88, "highest_filled_level": {"over_the_film's_valence_edge_eV": 0.63, "share_on_the_guest": 0.73}, "lowest_empty_level": {"over_the_film's_valence_edge_eV": 2.05, "share_on_the_guest": 0.69}, "atoms_within_3.6_Å_of_the_guest_xyz": "N -0.81 0.88 1.52; N 0.70 -1.88 -0.03; N 2.03 0.74 0.15; N 0.96 -0.28 -2.06; N -1.90 -1.38 0.84; Si -2.36 0.14 1.47; Si -0.44 -2.56 1.10; Si 1.65 -1.79 -1.42; N -1.17 2.36 -1.16; Si 2.16 0.95 -1.64; Si -0.24 -0.44 -3.32; Si -0.59 2.29 2.43; Si 3.33 -0.52 0.43; N 1.46 2.46 -1.96; N -3.33 0.96 0.26; Si -2.81 1.71 -1.22; N -1.72 -1.33 -2.77; N 0.45 -2.35 2.67"}, "cell 3": {"from_its_crystal_eV": 0.01, "charge_correction_in_that_eV": 0.32, "film's_bonds_changed": {"broken": {"Si–N": 3}, "made": {"Si–N": 1, "Si–Si": 1}}, "neighbours_Å": "N 2.01, N 2.04, N 2.20, N 2.43, N 2.70, N 2.91", "cell's_moment_μB": 1.0, "guest's_Hirshfeld_moment_μB": 0.93, "lowest_empty_level": {"over_the_film's_valence_edge_eV": 1.28, "share_on_the_guest": 0.76}, "atoms_within_3.6_Å_of_the_guest_xyz": "N 1.55 -0.61 1.13; N -2.02 -0.26 -0.13; N -0.41 0.57 -2.08; N -0.55 0.68 2.27; Si 0.34 -0.85 2.34; N -0.40 -2.21 1.50; Si -0.03 -1.11 -2.63; N 1.57 -1.30 -2.07; Si -2.46 -1.74 -0.75; N -1.17 -2.15 -1.92; Si -3.16 0.98 -0.35; Si 0.76 1.74 -2.74; Si -2.38 0.90 2.46; N -2.88 1.84 1.13"}, "cell 4": {"from_its_crystal_eV": -1.02, "charge_correction_in_that_eV": 0.25, "film's_bonds_changed": {"broken": {"Si–N": 2}, "made": {"Si–N": 1}}, "neighbours_Å": "N 1.97, N 2.10, N 2.23, N 2.42, Si 2.54, N 2.73", "guest's_Bader_charge_e": 1.64, "cell's_moment_μB": 1.0, "guest's_Hirshfeld_moment_μB": 0.87, "highest_filled_level": {"over_the_film's_valence_edge_eV": 0.83, "share_on_the_guest": 0.76}, "lowest_empty_level": {"over_the_film's_valence_edge_eV": 1.9, "share_on_the_guest": 0.72}, "atoms_within_3.6_Å_of_the_guest_xyz": "N -0.22 -1.03 1.66; N 1.48 1.48 0.16; N 0.73 -2.03 -0.59; N -0.04 1.35 -2.01; Si -2.32 1.02 -0.04; Si 0.06 -2.55 0.96; N -1.56 1.75 1.41; Si 0.72 2.62 -0.97; Si 0.93 0.20 -2.93; Si 0.61 -0.48 3.05; Si 1.89 1.94 1.77; N 2.49 0.18 -2.15; Si 0.02 -2.60 -2.10; N 2.06 0.45 2.61; Si 2.86 1.45 -1.06; N 0.29 -1.40 -3.25; N -2.46 2.31 -1.18"}}}, "+2": {"mean_from_its_crystal_eV": {"r²SCAN": 0.25, "r²SCAN+rVV10": 0.07, "PBEsol": 0.2}, "mean_from_the_free_atom_eV": {"r²SCAN": -4.4, "r²SCAN+rVV10": -4.8, "PBEsol": -5.62, "HSE06": -4.4, "DD-PBE0": -4.43}, "r²SCAN_lowest_sites": {"cell 1": {"from_its_crystal_eV": 0.82, "charge_correction_in_that_eV": 0.77, "film's_bonds_changed": {"broken": {"Si–N": 4}, "made": {"Si–N": 2, "Si–Si": 1}}, "neighbours_Å": "N 1.89, N 1.94, N 1.98, N 2.13, N 2.64, N 2.84", "guest's_Bader_charge_e": 2.09, "cell's_moment_μB": 0, "lowest_empty_level": {"over_the_film's_valence_edge_eV": 0.92, "share_on_the_guest": 0.77}, "atoms_within_3.6_Å_of_the_guest_xyz": "N 0.68 -1.73 0.37; N 1.04 1.63 -0.09; N -0.94 0.57 1.64; N -1.71 -1.19 -0.43; Si -0.87 -2.42 0.45; N 0.86 0.25 -2.49; Si 2.52 1.10 0.58; N 1.89 0.43 2.08; Si 0.39 1.17 2.62; Si 0.02 2.91 0.32; N -1.58 2.47 -0.23; Si -2.26 1.62 1.16; N 3.12 -0.20 -0.46; Si 2.45 -0.53 -2.08; Si -2.04 -1.76 -2.13; Si -3.40 -0.45 -0.54; Si 1.82 -2.99 0.51; N 0.07 2.88 2.13"}, "cell 2": {"from_its_crystal_eV": 0.09, "charge_correction_in_that_eV": 0.5, "film's_bonds_changed": {"broken": {"Si–N": 3}, "made": {"Si–N": 3}}, "neighbours_Å": "N 2.01, N 2.04, N 2.15, N 2.41, N 2.41, Si 2.57", "guest's_Bader_charge_e": 1.54, "cell's_moment_μB": 2.0, "guest's_Hirshfeld_moment_μB": 1.43, "highest_filled_level": {"over_the_film's_valence_edge_eV": 1.33, "share_on_the_guest": 0.75}, "lowest_empty_level": {"over_the_film's_valence_edge_eV": 2.56, "share_on_the_guest": 0.64}, "atoms_within_3.6_Å_of_the_guest_xyz": "N -0.89 -0.39 1.76; N -0.53 1.07 -1.65; N 1.99 0.70 0.41; N 0.23 -2.38 0.22; N -1.94 -1.12 -0.89; Si -0.53 -2.12 -1.34; Si -0.98 -2.13 1.49; Si -1.99 0.29 -1.97; Si 0.46 2.28 -2.14; Si 2.62 -0.61 1.71; Si 2.95 0.75 -1.10; Si 1.96 2.36 1.09; N 0.66 -1.92 -2.63; N 0.39 3.10 1.13; N 1.59 -0.30 3.03; Si -2.23 0.26 2.62; Si -0.10 -0.76 3.40; N 2.09 1.66 -2.25"}, "cell 3": {"from_its_crystal_eV": 0.28, "charge_correction_in_that_eV": 0.81, "film's_bonds_changed": {"broken": {"Si–N": 2}, "made": {"Si–N": 1}}, "neighbours_Å": "N 1.84, N 2.04, N 2.13, N 2.17, N 2.39, Si 2.42, N 2.60", "guest's_Bader_charge_e": 1.95, "cell's_moment_μB": 0, "highest_filled_level": {"over_the_film's_valence_edge_eV": -0.38, "share_on_the_guest": 0.22}, "lowest_empty_level": {"over_the_film's_valence_edge_eV": 1.31, "share_on_the_guest": 0.7}, "atoms_within_3.6_Å_of_the_guest_xyz": "N -1.60 0.91 -0.01; N 1.18 1.23 1.12; N 1.18 -1.77 0.16; N -0.13 -1.09 -1.87; N 0.11 1.43 -1.92; Si -0.40 -2.23 0.84; N -0.37 -1.16 2.30; Si -1.32 2.12 -1.19; Si 1.44 -1.92 -1.56; Si 2.53 1.54 0.08; Si 0.74 0.09 -2.97; Si -2.91 1.06 1.02; N 3.29 -0.04 0.16; N 2.26 -0.62 -2.36; Si 2.84 -1.66 0.78; Si -1.55 -1.72 -2.57; Si 1.36 1.50 2.80"}, "cell 4": {"from_its_crystal_eV": -0.2, "charge_correction_in_that_eV": 0.9, "film's_bonds_changed": {"broken": {"Si–N": 3}, "made": {"Si–N": 1}}, "neighbours_Å": "N 1.98, N 2.01, N 2.10, N 2.16, N 2.36, N 2.63", "guest's_Bader_charge_e": 1.85, "cell's_moment_μB": 2.0, "guest's_Hirshfeld_moment_μB": 0.83, "highest_filled_level": {"over_the_film's_valence_edge_eV": 0.08, "share_on_the_guest": 0.75}, "lowest_empty_level": {"over_the_film's_valence_edge_eV": 1.41, "share_on_the_guest": 0.73}, "atoms_within_3.6_Å_of_the_guest_xyz": "N 1.21 -1.28 0.90; N -1.33 -0.25 1.49; N 0.71 0.26 -1.96; N 0.66 2.05 -0.09; N -0.85 -2.14 -0.51; N -1.88 1.32 -1.27; Si -2.13 -1.45 0.56; Si 0.85 -2.54 -0.15; Si -1.00 2.57 -0.50; Si 1.58 1.68 -1.62; Si 1.91 -0.87 2.33; Si -1.05 0.13 3.12; Si -1.56 0.61 -2.85; Si 1.66 -0.95 -2.71; N 1.59 -2.38 -1.71; N -3.30 -0.86 -0.52; N 0.72 0.16 3.42; N -1.75 2.89 0.95"}}}, "+3": {"mean_from_its_crystal_eV": {"r²SCAN": 1.06, "r²SCAN+rVV10": 0.9, "PBEsol": 0.97}, "mean_from_the_free_atom_eV": {"r²SCAN": -3.58, "r²SCAN+rVV10": -3.98, "PBEsol": -4.86, "HSE06": -3.98, "DD-PBE0": -4.0}, "r²SCAN_lowest_sites": {"cell 1": {"from_its_crystal_eV": 1.84, "charge_correction_in_that_eV": 1.57, "film's_bonds_changed": {"broken": {"Si–N": 4}, "made": {"Si–N": 5}}, "neighbours_Å": "N 1.96, N 2.06, N 2.11, N 2.14", "guest's_Bader_charge_e": 1.89, "cell's_moment_μB": 1.0, "guest's_Hirshfeld_moment_μB": 0.87, "highest_filled_level": {"over_the_film's_valence_edge_eV": -0.52, "share_on_the_guest": 0.79}, "lowest_empty_level": {"over_the_film's_valence_edge_eV": 0.63, "share_on_the_guest": 0.8}, "atoms_within_3.6_Å_of_the_guest_xyz": "N -1.21 -1.43 -0.56; N 1.41 -0.04 -1.50; N 0.19 0.62 2.01; N -1.38 1.24 -1.06; Si -2.35 -0.36 -1.25; Si 1.82 1.51 1.91; N 2.55 1.79 0.36; Si 3.04 0.53 -0.74; Si 0.83 -0.76 2.99; Si -2.66 1.81 0.05; N 1.28 -2.19 2.04; N -1.90 2.23 1.54; Si -1.24 1.34 2.83; Si 1.62 -1.41 -2.62; Si -1.21 -3.16 -0.42; Si -0.85 2.57 -2.20; Si 1.72 1.10 -2.87; N -0.84 -1.57 3.10; N -3.57 0.33 -0.19"}, "cell 2": {"from_its_crystal_eV": 0.79, "charge_correction_in_that_eV": 1.42, "film's_bonds_changed": {"broken": {"Si–N": 3}, "made": {"Si–N": 3}}, "neighbours_Å": "N 1.95, N 1.96, N 2.18, N 2.31, N 2.87", "guest's_Bader_charge_e": 1.85, "cell's_moment_μB": 1.0, "guest's_Hirshfeld_moment_μB": 0.9, "highest_filled_level": {"over_the_film's_valence_edge_eV": -0.14, "share_on_the_guest": 0.81}, "lowest_empty_level": {"over_the_film's_valence_edge_eV": 1.21, "share_on_the_guest": 0.57}, "atoms_within_3.6_Å_of_the_guest_xyz": "N -0.27 0.23 -1.91; N -0.62 -1.25 1.37; N 2.17 -0.17 0.06; N 0.62 2.10 0.72; Si 2.27 1.49 0.75; N -1.66 -1.99 -1.23; Si -1.72 -0.61 -2.32; N -1.78 1.04 2.11; Si 0.72 1.42 -2.54; Si -0.46 2.08 2.15; Si -1.99 -0.63 2.28; Si -0.69 -2.99 1.09; N 0.49 -3.33 -0.14; N -2.62 2.14 -0.15; Si -0.28 -3.02 -1.64; N 1.85 -1.15 2.69; Si 0.18 -1.62 3.07; Si 3.16 -0.15 -1.46; Si 2.86 -1.50 1.36; N 0.59 2.99 -1.84; N 2.33 0.76 -2.64"}, "cell 3": {"from_its_crystal_eV": 1.27, "charge_correction_in_that_eV": 1.77, "film's_bonds_changed": {"broken": {"Si–N": 2}, "made": {"Si–N": 2}}, "neighbours_Å": "N 1.93, N 2.04, N 2.22, N 2.24, N 2.30, N 2.41", "guest's_Bader_charge_e": 1.87, "cell's_moment_μB": 1.0, "guest's_Hirshfeld_moment_μB": 0.78, "highest_filled_level": {"over_the_film's_valence_edge_eV": -0.16, "share_on_the_guest": 0.69}, "lowest_empty_level": {"over_the_film's_valence_edge_eV": 0.77, "share_on_the_guest": 0.73}, "atoms_within_3.6_Å_of_the_guest_xyz": "N 0.31 1.78 -0.68; N -1.62 -1.14 -0.49; N 1.37 -1.73 0.19; N -1.63 0.90 1.24; N 1.67 0.79 1.37; N 0.32 -0.75 -2.26; Si 0.88 2.33 0.84; Si 2.64 -0.42 0.46; Si -2.61 -0.40 0.67; Si 1.01 -2.20 -1.55; Si -1.45 -0.91 -2.71; Si -1.65 -2.83 -0.38; Si -1.95 2.55 0.75; Si -0.41 2.93 -1.74; N -0.52 2.89 1.90; N 3.34 0.06 -1.02; N -2.53 0.41 -2.50; Si -1.32 1.44 3.01"}, "cell 4": {"from_its_crystal_eV": 0.35, "charge_correction_in_that_eV": 1.77, "film's_bonds_changed": {"broken": {"Si–N": 2}, "made": {"Si–N": 1}}, "neighbours_Å": "N 1.99, N 2.01, N 2.08, N 2.16, N 2.36, N 2.62", "guest's_Bader_charge_e": 1.86, "cell's_moment_μB": 1.0, "guest's_Hirshfeld_moment_μB": 0.83, "highest_filled_level": {"over_the_film's_valence_edge_eV": -0.26, "share_on_the_guest": 0.75}, "lowest_empty_level": {"over_the_film's_valence_edge_eV": 1.08, "share_on_the_guest": 0.73}, "atoms_within_3.6_Å_of_the_guest_xyz": "N 1.20 -1.31 0.91; N -1.32 -0.24 1.50; N 0.72 0.25 -1.94; N 0.65 2.05 -0.09; N -0.85 -2.15 -0.50; N -1.88 1.31 -1.26; Si -2.13 -1.44 0.56; Si 0.85 -2.56 -0.15; Si 1.59 1.67 -1.61; Si -1.00 2.57 -0.51; Si 1.80 -0.94 2.37; Si 1.67 -0.96 -2.68; Si -1.08 0.17 3.13; Si -1.60 0.62 -2.84; N 1.61 -2.39 -1.69; N -3.32 -0.87 -0.49; N -1.77 2.91 0.93; N 0.69 0.14 3.47; Si 1.33 3.11 1.22"}}}, "+4": {"mean_from_its_crystal_eV": {"r²SCAN": 3.17, "r²SCAN+rVV10": 2.98, "PBEsol": 2.66}, "mean_from_the_free_atom_eV": {"r²SCAN": -1.47, "r²SCAN+rVV10": -1.9, "PBEsol": -3.17, "HSE06": -1.7, "DD-PBE0": -1.73}, "r²SCAN_lowest_sites": {"cell 1": {"from_its_crystal_eV": 4.23, "charge_correction_in_that_eV": 2.87, "film's_bonds_changed": {"broken": {"Si–N": 4}, "made": {"Si–N": 5}}, "neighbours_Å": "N 1.86, N 1.99, N 2.00, N 2.10", "guest's_Bader_charge_e": 2.13, "cell's_moment_μB": 0, "lowest_empty_level": {"over_the_film's_valence_edge_eV": -0.78, "share_on_the_guest": 0.77}, "atoms_within_3.6_Å_of_the_guest_xyz": "N -1.13 -1.43 -0.41; N 1.43 -0.07 -1.37; N -1.30 1.19 -0.93; N 0.24 0.56 2.01; Si -2.34 -0.39 -1.16; Si 1.89 1.47 1.99; Si -2.62 1.78 0.18; N 2.62 1.76 0.45; Si 3.13 0.51 -0.63; Si 0.89 -0.81 3.07; N -1.84 2.20 1.64; Si 1.66 -1.44 -2.53; N 1.34 -2.24 2.14; Si -1.18 1.29 2.91; Si -1.14 -3.21 -0.30; Si -0.78 2.58 -2.12; Si 1.78 1.07 -2.78; N -3.52 0.30 -0.09"}, "cell 2": {"from_its_crystal_eV": 2.87, "charge_correction_in_that_eV": 2.78, "film's_bonds_changed": {"broken": {"Si–N": 3}, "made": {"Si–N": 3}}, "neighbours_Å": "N 1.90, N 1.91, N 2.15, N 2.25, N 2.32", "guest's_Bader_charge_e": 2.11, "cell's_moment_μB": 0, "lowest_empty_level": {"over_the_film's_valence_edge_eV": -0.32, "share_on_the_guest": 0.77}, "atoms_within_3.6_Å_of_the_guest_xyz": "N -0.52 -1.41 1.16; N -0.26 0.15 -1.89; N 2.13 -0.23 -0.04; N 0.69 2.05 0.61; N -1.49 0.81 1.59; Si 2.34 1.43 0.65; Si -0.38 2.00 2.02; Si -1.88 -0.78 2.07; N -1.63 -2.11 -1.35; Si 0.74 1.34 -2.62; Si -1.70 -0.71 -2.41; N -2.60 2.09 -0.31; Si -0.62 -3.16 0.96; N 1.89 -1.24 2.59; Si 0.25 -1.74 2.98; Si -3.19 1.07 0.96; N 0.54 -3.48 -0.27; Si 3.18 -0.24 -1.56; N 0.61 2.91 -1.95; Si 2.90 -1.62 1.27"}, "cell 3": {"from_its_crystal_eV": 3.17, "charge_correction_in_that_eV": 3.17, "film's_bonds_changed": {"broken": {"Si–N": 2}, "made": {"Si–N": 2}}, "neighbours_Å": "N 1.88, N 1.93, N 2.17, N 2.23, N 2.31, N 2.34", "guest's_Bader_charge_e": 2.12, "cell's_moment_μB": 0, "lowest_empty_level": {"over_the_film's_valence_edge_eV": -0.39, "share_on_the_guest": 0.73}, "atoms_within_3.6_Å_of_the_guest_xyz": "N 0.33 1.76 -0.57; N -1.54 -1.11 -0.31; N 1.37 -1.66 0.26; N -1.56 0.92 1.31; N 0.30 -0.74 -2.17; N 1.66 0.79 1.44; Si 0.92 2.36 0.94; Si -2.58 -0.38 0.80; Si 2.70 -0.39 0.55; Si 1.04 -2.21 -1.48; Si -1.61 -2.82 -0.28; Si -1.43 -0.89 -2.79; Si -1.92 2.58 0.85; Si -0.39 2.95 -1.65; N -2.48 0.41 -2.43; N 3.37 0.08 -0.94; N -0.49 2.91 1.99"}, "cell 4": {"from_its_crystal_eV": 2.42, "charge_correction_in_that_eV": 3.18, "film's_bonds_changed": {"broken": {"Si–N": 2}, "made": {"Si–N": 1}}, "neighbours_Å": "N 1.88, N 1.95, N 2.04, N 2.06, N 2.37, N 2.70", "guest's_Bader_charge_e": 2.13, "cell's_moment_μB": 0, "lowest_empty_level": {"over_the_film's_valence_edge_eV": -0.57, "share_on_the_guest": 0.74}, "atoms_within_3.6_Å_of_the_guest_xyz": "N 1.14 -1.27 0.81; N -1.36 -0.20 1.38; N 0.65 0.19 -1.92; N 0.54 1.98 -0.11; N -0.92 -2.10 -0.58; Si -2.22 -1.44 0.49; N -1.98 1.29 -1.32; Si 0.77 -2.59 -0.23; Si 1.49 1.64 -1.67; Si -1.12 2.56 -0.57; Si 1.74 -0.97 2.33; Si -1.16 0.16 3.07; Si 1.59 -1.00 -2.74; N 1.53 -2.42 -1.76; N 0.61 0.11 3.39; Si -1.74 0.61 -2.92; Si 1.23 3.10 1.19; N -1.88 2.91 0.86; N -3.42 -0.87 -0.55"}}}}, "doubts": ["Some of these results are doubtful; see the notes after them."], "notes_on_the_results": {"doubts": ["No lower charge than the stablest was tried.", "At charge 0 in cell 1, the guest binds to or undoes a flaw of the cell's own (N with 2 bonds, N with 4 bonds, Si with 5 bonds), which may hold some of the charge, and may be rarer in a real film.", "At charge 0 in cell 2, the guest binds to or undoes a flaw of the cell's own (N with 2 bonds, N with 4 bonds), which may hold some of the charge, and may be rarer in a real film.", "At charge 0 in cell 3, the guest binds to or undoes a flaw of the cell's own (N with 2 bonds, N with 4 bonds), which may hold some of the charge, and may be rarer in a real film.", "At charge 0 in cell 4, the guest binds to or undoes a flaw of the cell's own (N with 2 bonds, N with 4 bonds, Si with 5 bonds), which may hold some of the charge, and may be rarer in a real film.", "At charge 0 in cell 4, the film ends 0.50 eV lower in r²SCAN once the guest is taken out again, and that gain isn't counted.", "At charge 0, the cells' sites rank quite differently in PBEsol than in r²SCAN, so the mean there is probably too high, and its levels unsure.", "At charge +1 in cell 1, the guest binds to or undoes a flaw of the cell's own (N with 2 bonds, N with 4 bonds), which may hold some of the charge, and may be rarer in a real film.", "At charge +1 in cell 2, the guest binds to or undoes a flaw of the cell's own (N with 2 bonds, N with 4 bonds, Si with 5 bonds), which may hold some of the charge, and may be rarer in a real film.", "At charge +1 in cell 3, the guest binds to or undoes a flaw of the cell's own (N with 2 bonds, N with 4 bonds), which may hold some of the charge, and may be rarer in a real film.", "At charge +1 in cell 4, the guest binds to or undoes a flaw of the cell's own (N with 2 bonds, N with 4 bonds), which may hold some of the charge, and may be rarer in a real film.", "At charge +2 in cell 1, the guest binds to or undoes a flaw of the cell's own (N with 2 bonds, N with 4 bonds), which may hold some of the charge, and may be rarer in a real film.", "At charge +2 in cell 2, the guest binds to or undoes a flaw of the cell's own (N with 2 bonds, N with 4 bonds), which may hold some of the charge, and may be rarer in a real film.", "At charge +2 in cell 3, the guest binds to or undoes a flaw of the cell's own (N with 2 bonds), which may hold some of the charge, and may be rarer in a real film.", "At charge +2 in cell 4, in r²SCAN, r²SCAN+rVV10, PBEsol, HSE06 and DD-PBE0, much of the spin lies in the film, away from the guest.", "At charge +2 in cell 4, the guest binds to or undoes a flaw of the cell's own (N with 2 bonds, N with 4 bonds, Si with 5 bonds), which may hold some of the charge, and may be rarer in a real film.", "At charge +2, the cells' sites rank quite differently in PBEsol, HSE06 and DD-PBE0 than in r²SCAN, so the mean there is probably too high, and its levels unsure.", "At charge +3 in cell 1, the guest binds to or undoes a flaw of the cell's own (N with 2 bonds, N with 4 bonds, Si with 5 bonds), which may hold some of the charge, and may be rarer in a real film.", "At charge +3 in cell 2, the guest binds to or undoes a flaw of the cell's own (N with 2 bonds, N with 4 bonds), which may hold some of the charge, and may be rarer in a real film.", "At charge +3 in cell 3, the guest binds to or undoes a flaw of the cell's own (N with 2 bonds), which may hold some of the charge, and may be rarer in a real film.", "At charge +3 in cell 4, the guest binds to or undoes a flaw of the cell's own (N with 2 bonds, Si with 5 bonds), which may hold some of the charge, and may be rarer in a real film.", "At charge +3, the cells' sites rank quite differently in PBEsol than in r²SCAN, so the mean there is probably too high, and its levels unsure.", "At charge +4 in cell 1, the guest binds to or undoes a flaw of the cell's own (N with 2 bonds, N with 4 bonds, Si with 5 bonds), which may hold some of the charge, and may be rarer in a real film.", "At charge +4 in cell 2, the guest binds to or undoes a flaw of the cell's own (N with 2 bonds, N with 4 bonds), which may hold some of the charge, and may be rarer in a real film.", "At charge +4 in cell 3, the guest binds to or undoes a flaw of the cell's own (N with 2 bonds), which may hold some of the charge, and may be rarer in a real film.", "At charge +4 in cell 4, the guest binds to or undoes a flaw of the cell's own (N with 2 bonds, Si with 5 bonds), which may hold some of the charge, and may be rarer in a real film."]}, "run_times": ["the guest's starting places, by geometry alone, 4 runs: 17 to 35 s each on 4 vCPUs (Intel Xeon).", "relaxations with a learned potential, and not DFT, 40 runs (113 atoms): 5 to 31 s each on one shared H100.", "relaxations at each charge, in r²SCAN at the searches' cutoff, in our DFT code, 4 runs (113 atoms): 166 to 216 s each on one H100.", "relaxations at each charge, in r²SCAN at the searches' cutoff, in our DFT code, 8 runs (113 atoms): 149 to 533 s each on 4 vCPUs (AMD EPYC, AMD EPYC 9755).", "single points in r²SCAN, then r²SCAN+rVV10, then PBEsol, with the search for lower states, in our DFT code, 24 runs (112 to 113 atoms): 47 to 498 s each on 8 vCPUs (AMD EPYC, AMD EPYC 9755, Intel Xeon).", "single points in HSE06, then DD-PBE0, with the search for lower states, in our DFT code, 4 runs (112 atoms): 13 to 22 s each on one H200.", "relaxations of the film with the guest taken out, in r²SCAN at the searches' cutoff, in our DFT code, 6 runs (112 atoms): 173 to 544 s each on 4 vCPUs (AMD EPYC, AMD EPYC 9755, Intel Xeon).", "single points in r²SCAN, with the search for lower states, in our DFT code, 6 runs (112 atoms): 25 to 200 s each on 8 vCPUs (AMD EPYC, AMD EPYC 9755, Intel Xeon).", "single points in HSE06, then DD-PBE0, with the search for lower states, in our DFT code, 20 runs (113 atoms): 14 to 46 s each on one H100.", "the free atom in r²SCAN, in our DFT code (1 atoms): 245 s on 8 vCPUs (AMD EPYC).", "the free atom in r²SCAN+rVV10, in our DFT code (1 atoms): 95 s on 8 vCPUs (AMD EPYC).", "the free atom in PBEsol, in our DFT code (1 atoms): 60 s on 8 vCPUs (AMD EPYC).", "the free atom in HSE06, in our DFT code (1 atoms): 80 s on 8 vCPUs (AMD EPYC).", "the free atom in DD-PBE0, in our DFT code (1 atoms): 194 s on 8 vCPUs (AMD EPYC).", "the guest's own crystal, relaxed in r²SCAN, in our DFT code (2 atoms): 14 s on 8 vCPUs (AMD EPYC).", "the guest's own crystal, relaxed in r²SCAN+rVV10, in our DFT code (2 atoms): 18 s on 8 vCPUs (AMD EPYC).", "the guest's own crystal, relaxed in PBEsol, in our DFT code (2 atoms): 10 s on 8 vCPUs (AMD EPYC)."]}